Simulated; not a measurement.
{"formula": "CsLi2AcBi2", "space_group": "P-3m1", "property": "orbital make-up of the electronic states", "method": {"name": "r²SCAN+rVV10, with Löwdin's projections of the states", "program": "our DFT code", "known_error": "In our tests on 61 crystals, our DFT code and VASP agreed within 0.05 eV on a centre and 1 point on a share nine times in ten, but another choice of orbitals often changes a share by 10 to 60% of itself, and typically moves a centre by 0.1 eV, or by 0.3 for an early metal's d and 0.7 for a metal's p."}, "notes": ["Our DFT code projects the states on free atoms' orbitals, made orthogonal by Löwdin's method, and our own script averages over energy, so counts and shares are approximate.", "A shell's centre is the mean energy of the middle 80% of its filled states, over all its element's atoms, and its marks are the means around their 10% and 90% points. Its count includes its share of the bonds, so a formally empty shell has one too.", "Energies are from the valence-band top, and states are counted down to −12 eV, or −17 for Cs 5p, Ac 6d, Bi 6s and Bi 6p. A shell may have gaps between its marks, so its centre is a mean and needn't be a level. Weight in a distant band can pull a mark far out, and the centre too.", "The shares of the highest filled and the lowest empty state are means over any states that are degenerate with them. Those within 0.3 eV can differ, since a flatter band nearby can outweigh that state.", "The rest of the states lies in shells that aren't named, such as most elements' outer s, or in no orbital, as between the atoms. Most metals' empty p shells aren't projected on, so their neighbours' counts and shares take in part of that weight.", "The empty d shell of Cs isn't projected on, so the other atoms' shares take in part of that weight.", "The d shell of Ac is wide enough to take in part of the neighbours' states, so its weight in the filled states can be too high.", "The f shell of Ac is empty in the free atom, so its count is mixed in from other states, and its weight in the filled states depends much on the projection.", "These states are calculated without spin–orbit coupling, which would split Bi 6p and Cs 5p, and could mix or swap the make-up of the band edges.", "The remaining notes are on the crystal's structure and ground state.", "The ground state's two gaps alone don't show whether spin–orbit coupling has inverted the bands.", "Without spin–orbit coupling, the gap in r²SCAN+rVV10 of a compound of Pb, Bi or Po can be far wider than the real one, as it is in PbTe and Bi₂Te₃.", "With spin–orbit coupling a gap in r²SCAN+rVV10 is usually too narrow, unless the bands are inverted, so it needn't be nearer the real one than the gap without."], "structure": {"cell": {"a": 4.924, "c": 9.961}, "sites": [["Cs", "1a", 0, 0, 0], ["Li", "2d", "1/3", "2/3", 0.2743], ["Ac", "1b", 0, 0, 0.5], ["Bi", "2d", "1/3", "2/3", 0.7039]], "relaxed_in": "r²SCAN+rVV10", "starting_structure": "a calculated one from the Alexandria database"}, "values": {"filled_shells": {"Cs 5p": {"electrons_per_atom": 6.0, "centre_eV": -9.48, "lower_mark_eV": -9.9, "upper_mark_eV": -9.3}, "Ac 6d": {"electrons_per_atom": 2.0, "centre_eV": null, "lower_mark_eV": null, "upper_mark_eV": -0.8}, "Ac 5f": {"electrons_per_atom": 0.4, "centre_eV": -1.99, "lower_mark_eV": -9.7, "upper_mark_eV": -0.4}, "Bi 6s": {"electrons_per_atom": 1.6, "centre_eV": -9.87, "lower_mark_eV": -10.2, "upper_mark_eV": -9.2}, "Bi 6p": {"electrons_per_atom": 4.3, "centre_eV": -1.3, "lower_mark_eV": -2.4, "upper_mark_eV": -0.5}}, "shares_within_0.3_eV_of_the_valence_band_top_percent": {"Bi 6p": 83, "Ac 5f": 8, "Ac 6d": 4, "the rest": 6}, "shares_within_0.3_eV_of_the_conduction_band_bottom_percent": {"Ac 6d": 69, "Bi 6p": 11, "Ac 5f": 2, "Bi 6s": 1, "the rest": 17}, "shares_of_the_highest_filled_state_percent": {"Bi 6p": 86, "Ac 5f": 11, "the rest": 3}, "shares_of_the_lowest_empty_state_percent": {"Ac 6d": 74, "Bi 6p": 12, "Bi 6s": 1, "the rest": 13}}, "ground_state": {"method": "r²SCAN+rVV10", "program": "our DFT code", "energy_above_hull_meV_per_atom": 0, "magnetic_order": "none"}, "notes_on_the_results": {"notes": ["Part of Ac 6d lies far down, among the s bands, which pull its lower mark down to −8.4 eV, and can pull its centre too, which comes out at −2.01 eV, so neither is given as a value.", "The highest energy at which Cs 5p holds most of the states is −9.03 eV, and the next band begins 6.05 eV above that."]}, "run_times": {"this_property": ["Our DFT code, r²SCAN+rVV10 single point with density of states (6 atoms, 147 k-points, 1,014-point k-mesh for the density of states): 17 s on 16 vCPUs (Intel Xeon)."]}}